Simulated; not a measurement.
{"formula": "Au2SnTe", "space_group": "P2_1/m", "property": "band gap", "method": {"name": "HSE06, without phonons or spin–orbit coupling, but for the values that name the coupling", "program": "dft", "known_error": "In our tests HSE06 closed several narrow gaps, of up to 0.3 eV, and an optical one of 0.75 eV. A zero can also be false where the real crystal has a lower symmetry."}, "notes": ["The calculation keeps the crystal's symmetry, so it could miss a gap that needs orbitals or charges to order, or atoms to pair."], "values": {"band_gap_eV": 0.0, "band_gap_with_spin_orbit_eV": 0.0}, "structure": {"cell": {"a": 4.668, "b": 7.002, "c": 6.074, "beta": 106.69}, "sites": [["Au", "4f", 0.2347, 0.0525, 0.2286], ["Sn", "2e", 0.5183, 0.25, 0.9494], ["Te", "2e", 0.9698, 0.25, 0.563]], "relaxed_in": "r²SCAN+rVV10", "starting_structure": "a calculated one from the Alexandria database"}, "ground_state": {"method": "r²SCAN+rVV10", "program": "dft", "energy_above_hull_meV_per_atom": 105, "band_gap_eV": 0.0, "band_gap_with_spin_orbit_eV": 0.0, "magnetic_order": "none"}, "notes_on_the_results": {"notes": ["When HSE06 is made self-consistent with spin–orbit coupling, there is still no gap."]}, "run_times": {"this_property": ["HSE06 single point with band energies (8 atoms, 90 k-points, bands at 14 k-points): 37 s on 16 vCPUs (Intel Xeon).", "r²SCAN+SOC single point with band energies (8 atoms, 144 k-points, with a search for the band edges over many further k-points): 45 s on 16 vCPUs (Intel Xeon).", "HSE06+SOC single point with band energies (8 atoms, 90 k-points, bands at 5 k-points): 3.8 min on 32 vCPUs (Intel Xeon).", "r²SCAN single point (8 atoms, 48 k-points): 11 s on 4 vCPUs (Intel Xeon).", "r²SCAN single point (8 atoms, 480 k-points): 7 s on 16 vCPUs (AMD EPYC).", "r²SCAN single point with band energies (8 atoms, 240 k-points, bands at 336 k-points): 11 s on 16 vCPUs (AMD EPYC).", "Together these used 2.5 vCPU-hours."]}}